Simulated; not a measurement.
{"formula": "Na2CuFeO4", "space_group": "P2/m", "property": "refractive index and optical absorption", "method": {"name": "r²SCAN+U by independent particles, moved to HSE06's gap, without excitons, local fields, phonons or spin–orbit coupling", "program": "dft", "known_error": "We have no test on magnets, and in our tests on 54 other crystals with direct gaps over 1.2 eV, it missed the refractive index measured below the gap by 3% on average."}, "notes": ["The onsets share the error of HSE06's gap. In our tests on 44 magnetic insulators of 3d metals, HSE06 missed the measured gap, mostly an edge of absorption, by 0.7 eV on average, and was usually too wide.", "The remaining notes are on the crystal's structure and ground state.", "r²SCAN binds monovalent Cu in oxides too weakly against divalent Cu and the metal, by about 0.1 eV for each Cu atom in our test against measurement. So it makes Cu₂O unstable against CuO and Cu, though the real one is stable.", "r²SCAN+U can choose the wrong magnetic order, or give one to a crystal that really has none."], "caution": "Some of these results are doubtful; see the notes after them.", "values": {"refractive_index_at_long_wavelengths": 2.25, "electronic_permittivity": 5.05, "refractive_index_at_589_nm": 2.54, "refractive_index_at_589_nm_by_polarisation": {"nearly perpendicular to the ab plane": 2.2, "along b": 2.64, "at 3° from a": 2.76}, "birefringence_at_long_wavelengths": 0.34, "birefringence_at_589_nm": 0.557, "abbe_number": null, "onset_of_direct_absorption_at_1_per_μm_eV": 2.55, "onset_above_band_gap_eV": 0.75, "onset_of_direct_absorption_at_10_per_μm_eV": 2.74, "direct_absorption_at_589_nm_per_μm": 0.35, "efficiency_of_an_ideal_solar_cell_0.5_μm_thick_by_direct_absorption_percent": 11.5}, "structure": {"cell": {"a": 5.185, "b": 3.004, "c": 5.589, "beta": 108.19}, "sites": [["Na", "1a", 0, 0, 0], ["Na", "1e", 0.5, 0.5, 0], ["Cu", "1f", 0, 0.5, 0.5], ["Fe", "1g", 0.5, 0, 0.5], ["O", "2m", 0.2312, 0, 0.7012], ["O", "2n", 0.2642, 0.5, 0.2955]], "relaxed_in": "r²SCAN+U (U = 2.5 eV on Fe)", "starting_structure": "a calculated one, made by putting other elements into a structure from the Materials Project or the Crystallography Open Database and relaxing it with the learned potential PET-OMat"}, "ground_state": {"method": "r²SCAN+U", "program": "dft", "energy_above_hull_meV_per_atom": 30, "magnetic_order": "antiferromagnetic"}, "notes_on_the_results": {"notes": ["Every transition is moved up by 1.12 eV, which makes the least direct gap 1.88 eV, as in HSE06. The band gap in HSE06 is 1.80 eV, and without phonons nothing is absorbed between the two.", "The transition across r²SCAN+U's least direct gap is forbidden or nearly so: its Kane energy 2|p|²/m is under 0.01 eV. The first transition at that point whose mean Kane energy is 1 eV or more lies 2.50 eV higher.", "Direct absorption that is under 1 per μm, but can still matter in a thick piece, begins at the least direct gap of 1.88 eV.", "The polarisations' onsets lie close together: their spread, from where one reaches 1 per μm to where all do, is 0.04 eV.", "Up to 9 eV, the mean ε₂, smoothed by 0.1 eV, has peaks of 6.9 at 3.0 eV, 4.4 at 4.2 eV and 5.2 at 6.1 eV.", "Light of 589 nm lies above the direct gap, so the index there is the real part of a complex one, which we haven't tested and which can change fast with the wavelength. The mean index rises by 0.5076 from 656 to 486 nm, for an Abbe number of 3.0, which doesn't count, since the crystal absorbs at or near those wavelengths.", "Sunlight (AM1.5G) offers 19.7 mA/cm² above the band gap of 1.80 eV, of which a film 500 nm thick on a mirror, with no reflection at its front, absorbs 8.5 by direct transitions. With only the radiative loss of a perfect absorber with that gap, a film's efficiency would be 11.5%. That is as uncertain as the absorption near the edge.", "The shift exceeds the gap that it corrects, so the strength of the absorption near the edge is uncertain. Where that absorption is strong, the index is uncertain too, even at long wavelengths. In a magnet one shift for all transitions is crude, and those within an ion's own shell, which colour many such crystals, are missing.", "The remaining notes are on the crystal's structure and ground state.", "The crystal has moments on Cu, which has no U, and in our tests on such compounds the gap in r²SCAN+U was typically a third of HSE06's."]}, "run_times": {"this_property": ["HSE06 single point with band energies (16 atoms, 40 k-points, bands at 7 k-points, spin-polarised): 29 s on 16 vCPUs (AMD EPYC).", "r²SCAN+U single point with independent-particle optics (16 atoms, 240 k-points, 120-point k-mesh for the optics, 128 bands, k·p interpolation between the k-points, spin-polarised): 90 s on 16 vCPUs (Intel Xeon).", "r²SCAN+U single point with independent-particle optics (16 atoms, 240 k-points, 1 k-point for the optics, 30 empty bands, spin-polarised): 23 s on 16 vCPUs (Intel Xeon).", "Together these used 38 vCPU-minutes."]}}